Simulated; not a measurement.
{"formula": "C4H14Br2N2", "space_group": "P2_1/c", "property": "band gap under pressure", "method": {"name": "r²SCAN+rVV10, from cells of slightly less and more volume with the shape and atoms relaxed, at 0 K", "program": "dft", "known_error": "In our tests of r²SCAN on nine mostly stiff crystals without moments, the gap's dE/d ln V was on average 1.0 eV from the measured one and its dE/dP 7 meV per GPa, though a soft crystal's error per GPa can be many times that."}, "notes": ["Its molecules, chains or layers are only weakly bound to one another, so the modulus, and any slope per GPa, is rough.", "The remaining notes are on the crystal's structure and ground state.", "In a crystal of molecules, the gap in r²SCAN+rVV10 was typically 35 to 45% narrower than by G₀W₀ in our tests."], "values": {"gap_slope_with_pressure_meV_per_GPa": 158, "gap_slope_with_log_volume_eV": -2.42, "least_direct_gap_slope_with_log_volume_eV": -2.68, "hydrostatic_bulk_modulus_GPa": 15.3}, "structure": {"cell": {"a": 4.578, "b": 8.494, "c": 11.191, "beta": 93.37}, "sites": [["C", "4e", 0.0775, 0.2021, 0.0713], ["C", "4e", 0.0983, 0.5599, 0.4717], ["H", "4e", -0.0072, 0.5798, 0.8499], ["H", "4e", 0.1848, 0.2582, -0.0023], ["H", "4e", 0.2042, 0.5065, 0.3963], ["H", "4e", 0.2206, 0.7227, 0.8061], ["H", "4e", 0.2419, 0.1701, 0.1419], ["H", "4e", 0.2711, 0.5977, 0.5374], ["H", "4e", 0.268, 0.6384, 0.9424], ["N", "4e", 0.1152, 0.6772, 0.8778], ["Br", "4e", 0.3866, 0.603, 0.1598]], "relaxed_in": "r²SCAN+rVV10", "starting_structure": "a measured one from the Crystallography Open Database"}, "ground_state": {"method": "r²SCAN+rVV10", "program": "dft", "energy_above_hull_meV_per_atom": 60, "band_gap_eV": 5.32, "magnetic_order": "none"}, "notes_on_the_results": {"notes": ["With 2% less and more volume (steps of 0.02 in ln V), and the shape and atoms relaxed, the pressure changes by +0.32 and −0.29 GPa, which is a bulk modulus of 15.3 GPa. Each 1% of volume changes a by 0.55%, b by 0.27% and c by 0.16%, and the angles too.", "The r²SCAN+rVV10 gap changes by +51 meV when squeezed and by −46 meV when stretched, so dE/d ln V is −2.42 eV and dE/dP is 158.3 meV per GPa.", "The least direct gap changes by +56 meV when squeezed and by −51 meV when stretched, so its dE/d ln V is −2.68 eV and its dE/dP is 174.7 meV per GPa."]}, "run_times": {"this_property": ["r²SCAN+rVV10 relaxation in a fixed cell, 9 runs (44 atoms, 96 k-points): from 16 s (1 step) to 42 s (6 steps) on 16 vCPUs, summing to 4.0 min.", "r²SCAN+rVV10 single point with band energies, 3 runs (44 atoms): from 8 s (30 k-points, bands at 37 k-points) to 11 s (24 k-points, bands at 28 k-points) on 16 vCPUs (Intel Xeon), summing to 27 s.", "Together these used 71 vCPU-minutes."]}}